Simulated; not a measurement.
{"formula": "SrZrN2", "space_group": "R-3m", "property": "orbital make-up of the electronic states", "method": {"name": "r²SCAN, with Löwdin's projections of the states", "program": "our DFT code", "known_error": "In our tests on 61 crystals, our DFT code and VASP agreed within 0.05 eV on a centre and 1 point on a share nine times in ten, but another choice of orbitals often changes a share by 10 to 60% of itself, and typically moves a centre by 0.1 eV, or by 0.3 for an early metal's d and 0.7 for a metal's p."}, "notes": ["Our DFT code projects the states on free atoms' orbitals, made orthogonal by Löwdin's method, and our own script averages over energy, so counts and shares are approximate.", "A shell's centre is the mean energy of the middle 80% of its filled states, over all its element's atoms, and its marks are the means around their 10% and 90% points. Its count includes its share of the bonds, so a formally empty shell has one too.", "What a shell has below the lowest energy that is counted, as in the 2s bands of N, O and F, is left out, so its count can be short.", "Energies are from the valence-band top, and states are counted down to −12 eV. A shell may have gaps between its marks, so its centre is a mean and needn't be a level. Weight in a distant band can pull a mark far out, and the centre too.", "The shares of the highest filled and the lowest empty state are means over any states that are degenerate with them. Those within 0.3 eV can differ, since a flatter band nearby can outweigh that state.", "The rest of the states lies in shells that aren't named, such as most elements' outer s, or in no orbital, as between the atoms. Most metals' empty p shells aren't projected on, so their neighbours' counts and shares take in part of that weight.", "The empty d shell of Sr is projected on for the shares, and not for the counts.", "The d shell of Sr is wide enough to take in part of the neighbours' states, so its weight in the filled states can be too high."], "values": {"filled_shells": {"Zr 4d": {"electrons_per_atom": 2.0, "centre_eV": -2.58, "lower_mark_eV": -3.6, "upper_mark_eV": -1.4}, "N 2p": {"electrons_per_atom": 4.4, "centre_eV": -1.99, "lower_mark_eV": -3.4, "upper_mark_eV": -0.7}}, "shares_within_0.3_eV_of_the_valence_band_top_percent": {"N 2p": 91, "Zr 4d": 3, "Sr 4d": 2, "the rest": 3}, "shares_within_0.3_eV_of_the_conduction_band_bottom_percent": {"Sr 4d": 47, "Zr 4d": 42, "N 2p": 9, "the rest": 2}, "shares_of_the_highest_filled_state_percent": {"N 2p": 97, "the rest": 3}, "shares_of_the_lowest_empty_state_percent": {"Sr 4d": 50, "Zr 4d": 44, "N 2p": 4, "the rest": 2}}, "structure": {"cell": {"a": 3.373, "c": 17.751}, "sites": [["Sr", "3a", 0, 0, 0], ["Zr", "3b", 0, 0, 0.5], ["N", "6c", 0, 0, 0.2335]], "relaxed_in": "r²SCAN", "starting_structure": "a calculated one from the Materials Project"}, "ground_state": {"method": "r²SCAN", "program": "our DFT code", "energy_above_hull_meV_per_atom": 0, "magnetic_order": "none"}, "notes_on_the_results": {"notes": ["The remaining notes are on the crystal's structure and ground state.", "At its size, the gap in r²SCAN is typically 20 to 40% too narrow, by our tests, and can be under half the real one."]}, "run_times": {"this_property": ["Our DFT code, r²SCAN single point with density of states, 2 runs (4 atoms, 10×10×10 k-mesh, 19×19×19 k-mesh for the density of states): 15 to 16 s each on 4 vCPUs (AMD EPYC).", "Of these, the runs added for the analysis of the shells (methods run: r²SCAN) used 64 vCPU-seconds.", "Of these, the runs added for the analysis of the band edges (methods run: r²SCAN) used 60 vCPU-seconds.", "A calculation may also rest on runs that weren't added for it."]}}